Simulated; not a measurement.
{"formula": "Li2SiO3", "space_group": "Cmc2_1", "property": "phonon spectrum", "method": {"name": "harmonic phonons by finite displacements in r²SCAN", "program": "The DFT code for the forces and phonopy 4.13 for the interpolation, with our own scripts for the force constants and sums", "known_error": "In our tests of r²SCAN on insulators without moments, the highest optical frequency at Γ, without any longitudinal shift, was typically 1.3% from the measured one (91 crystals) and the entropy at 298 K 1.2% (62), with nine in ten within about 6 and 4%, but one soft polar mode was 30% too low."}, "notes": ["The force constants are from frozen waves at 8 distinct wavevectors, on a superlattice that is at least 10 Å across.", "The LO–TO splitting is from Born charges and ε∞ found by perturbation theory with r²SCAN.", "The optical frequencies at Γ are without the shift of the longitudinal modes.", "The sums over the modes are given whether or not the crystal survives to each temperature, and leave out anharmonicity and thermal expansion.", "An instability between the calculated wavevectors could be missed, as could a weak one to a uniform strain.", "The Debye temperature is that of a Debye spectrum with the same mean frequency, and can lie far from the usual one, which rests on the sound waves.", "The dispersion's lines are in the reciprocal axes of the conventional cell, and run from Γ up to the wave that doubles the primitive cell. A point with * is interpolated, which is least sure for the lowest branches, and can make a real mode imaginary. At ζ = 0 the longitudinal modes have their shift for that direction.", "Wavevectors q are in the reciprocal axes of the conventional cell.", "The remaining notes are on the crystal's structure and ground state.", "The gap in r²SCAN is typically 20 to 30% too narrow, by our tests."], "structure": {"cell": {"a": 9.353, "b": 5.364, "c": 4.665}, "sites": [["Li", "8b", 0.1741, 0.1562, 0], ["Si", "4a", 0, 0.3281, 0.4959], ["O", "4a", 0, 0.3845, 0.8503], ["O", "8b", 0.1452, 0.1901, 0.4128]], "relaxed_in": "r²SCAN", "starting_structure": "a measured one from the Crystallography Open Database"}, "values": {"has_imaginary_modes": false, "highest_frequency_cm-1": 1147, "optical_frequencies_at_gamma_cm-1": [210, 232, 237, 250, 312, 328, 338, 351, 360, 363, 367, 375, 407, 409, 423, 438, 444, 448, 500, 506, 513, 523, 529, 556, 583, 605, 729, 845, 902, 922, 978, 1035, 1036], "highest_longitudinal_frequency_at_gamma_cm-1": 1147, "frequencies_at_zone_boundary_cm-1": {"q = (1/2, 1/2, 0)": [119, 151, 167, 181, 208, 221, 227, 253, 310, 332, 338, 351, 361, 374, 392, 393, 426, 429, 446, 447, 457, 495, 497, 504, 521, 569, 579, 607, 617, 752, 845, 907, 974, 994, 1054, 1075], "q = (0, 0, 1/2)": [126, 126, 160, 160, 167, 167, 234, 234, 303, 303, 324, 324, 415, 415, 417, 417, 438, 438, 451, 451, 474, 474, 514, 514, 558, 558, 559, 559, 716, 716, 919, 919, 972, 972, 1035, 1035], "q = (1, 0, 0)": [129, 129, 141, 162, 223, 240, 270, 291, 297, 308, 315, 348, 364, 383, 391, 403, 417, 446, 463, 469, 473, 484, 491, 492, 502, 543, 569, 579, 666, 732, 845, 903, 931, 1004, 1026, 1134], "q = (1, 0, 1/2)": [130, 130, 194, 194, 212, 212, 253, 253, 270, 270, 317, 317, 378, 378, 409, 409, 411, 411, 463, 463, 479, 479, 493, 493, 559, 559, 590, 590, 712, 712, 906, 906, 969, 969, 1069, 1069], "q = (1/2, 1/2, 1/2)": [158, 158, 167, 167, 215, 215, 256, 256, 286, 286, 328, 328, 348, 348, 379, 379, 444, 444, 463, 463, 474, 474, 500, 500, 550, 550, 586, 586, 730, 730, 914, 914, 968, 968, 1052, 1052]}, "dispersion_cm-1": {"(ζ, 0, 0)": {"ζ = 0": [0, 0, 0, 210, 232, 237, 254, 312, 329, 338, 351, 363, 367, 375, 375, 407, 409, 423, 438, 444, 480, 506, 513, 523, 529, 551, 583, 583, 605, 729, 845, 902, 922, 978, 1035, 1147], "ζ = 1/2*": [68, 86, 128, 192, 229, 239, 255, 295, 310, 323, 329, 344, 369, 384, 399, 402, 419, 426, 449, 463, 476, 488, 502, 504, 519, 547, 569, 582, 647, 731, 845, 902, 925, 991, 1032, 1141], "ζ = 1": [129, 129, 141, 162, 223, 240, 270, 291, 297, 308, 315, 348, 364, 383, 391, 403, 417, 446, 463, 469, 473, 484, 491, 492, 502, 543, 569, 579, 666, 732, 845, 903, 931, 1004, 1026, 1134]}, "(0, ζ, 0)": {"ζ = 0": [0, 0, 0, 210, 232, 237, 250, 312, 328, 338, 351, 360, 363, 375, 397, 407, 409, 423, 444, 444, 448, 500, 506, 523, 529, 556, 576, 596, 605, 758, 845, 903, 978, 1035, 1036, 1038], "ζ = 1/2*": [110, 145, 153, 185, 203, 225, 240, 255, 303, 336, 340, 363, 368, 373, 374, 399, 434, 434, 438, 440, 471, 472, 498, 510, 519, 561, 595, 598, 618, 753, 845, 908, 983, 1006, 1029, 1079], "ζ = 1": [129, 129, 141, 162, 223, 240, 270, 291, 297, 308, 315, 348, 364, 383, 391, 403, 417, 446, 463, 469, 473, 484, 491, 492, 502, 543, 569, 579, 666, 732, 845, 903, 931, 1004, 1026, 1134]}, "(0, 0, ζ)": {"ζ = 0": [0, 0, 0, 210, 233, 237, 250, 328, 337, 338, 351, 360, 363, 367, 375, 407, 415, 438, 444, 448, 474, 500, 513, 513, 529, 556, 564, 583, 650, 729, 902, 922, 930, 1023, 1035, 1036], "ζ = 1/4*": [83, 96, 142, 178, 194, 204, 226, 296, 307, 313, 317, 353, 390, 395, 402, 402, 417, 445, 458, 465, 480, 496, 512, 515, 541, 556, 559, 562, 678, 734, 911, 926, 932, 1011, 1035, 1036], "ζ = 1/2": [126, 126, 160, 160, 167, 167, 234, 234, 303, 303, 324, 324, 415, 415, 417, 417, 438, 438, 451, 451, 474, 474, 514, 514, 558, 558, 559, 559, 716, 716, 919, 919, 972, 972, 1035, 1035]}}, "density_of_states": {"bin_width_cm-1": 100, "percent_of_modes": [1, 11, 13, 16, 22, 13, 3, 3, 2, 9, 5, 1]}, "mean_frequency_cm-1": 488, "mean_frequency_by_element_cm-1": {"Li": 417, "Si": 586, "O": 504}, "debye_temperature_of_the_mean_frequency_K": 937, "widest_gap_cm-1": 87, "branch_groups": [{"branches": 30, "range_cm-1": [0, 758], "kinetic_energy_percent": {"O": 47, "Li": 40, "Si": 14}}, {"branches": 6, "range_cm-1": [845, 1147], "kinetic_energy_percent": {"O": 67, "Si": 32}}], "zero_point_energy_meV_per_atom": 90.8, "vibrational_free_energy_meV_per_atom": {"50 K": 91, "100 K": 90, "200 K": 85, "298 K": 75, "600 K": 12, "1000 K": -124}, "vibrational_entropy_J_per_K_mol_atoms": {"50 K": 0.3, "100 K": 2.0, "200 K": 7.5, "298 K": 13.0, "600 K": 26.6, "1000 K": 38.2}, "isochoric_heat_capacity_J_per_K_mol_atoms": {"50 K": 1.0, "100 K": 4.5, "200 K": 11.7, "298 K": 16.2, "600 K": 21.8, "1000 K": 23.7}, "isochoric_specific_heat_at_298_K_J_per_g_K": 1.08, "mean_on_site_force_constant_N_per_m": {"Li": 77, "Si": 753, "O": 319}, "rms_displacement_along_one_axis_at_298_K_Å": {"Li": 0.106, "Si": 0.066, "O": 0.084}, "rms_displacement_along_one_axis_at_0_K_Å": {"Li": 0.081, "Si": 0.041, "O": 0.056}, "rms_displacement_by_axis_at_298_K_Å": {"Li": {"a": 0.104, "b": 0.102, "c": 0.113}, "Si": {"a": 0.071, "b": 0.065, "c": 0.062}, "O": {"a": 0.087, "b": 0.082, "c": 0.084}}}, "measured": ["The measured heat capacity is 16.52 J/(K·mol of atoms), at 298 K (quoted by the CRC Handbook of Chemistry and Physics, 2000).", "The measured standard entropy is 13.3 J/(K·mol of atoms), at 298 K (quoted by the CRC Handbook of Chemistry and Physics, 2000).", "A measured heat capacity is at constant pressure, and so tends to lie above one at constant volume. It also includes any share of the spins and of the conduction electrons.", "A measured entropy includes any share of the spins and of the conduction electrons, and what expansion adds, which a value at a fixed volume leaves out.", "Measured: heat capacity 99.1 J/(mol K) (298 K).", "Measured: heat capacity 23.68 cal/(mol K), or 16.51 J/(K·mol of atoms) (298 K).", "Measured: standard entropy 79.9 J/(mol K), or 13.3 J/(K·mol of atoms) (orthorhombic, 298 K).", "Measured: standard entropy 19.2 cal/(mol K) (single crystal, 298 K).", "Measured: standard entropy 79.9 J/(mol K) (orthorhombic, 298 K)."], "ground_state": {"method": "r²SCAN", "program": "dft", "energy_above_hull_meV_per_atom": 0, "magnetic_order": "none"}, "notes_on_the_results": {"notes": ["The zone's boundary is listed only where a wave doubles the cell. The softest mode there has 64% of its kinetic energy on O and 29% on Si. O moves furthest."]}, "run_times": {"this_property": ["r²SCAN single point, 23 runs (12 atoms, 128 k-points): 8 to 20 s each on 4 vCPUs (AMD EPYC), summing to 5.2 min.", "r²SCAN single point, 104 runs: from 5 s to 25 s (both of those: 24 atoms, 64 k-points) on 16 vCPUs, summing to 18 min.", "r²SCAN DFPT permittivity and Born charges with their ground state (12 atoms, 96 k-points, further k-points of its own for the field's response): 8 s on 16 vCPUs (AMD EPYC).", "phonopy, phonon spectrum and thermal properties from given force constants (12 atoms): 6 s on 4 vCPUs (AMD EPYC).", "phonopy, phonon density of states from given force constants (12 atoms): 3 s on 4 vCPUs (AMD EPYC).", "phonopy, phonon dispersion from given force constants (12 atoms): 2 s on 4 vCPUs (AMD EPYC).", "Together these used 5.3 vCPU-hours."]}}